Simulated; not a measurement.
{"property": "adsorption energy", "adsorbate": "Cl", "adsorbate_name": "chlorine atom", "adsorbate_formula": "Cl", "surface": "α-cristobalite SiO₂(101) with 4.9 single silanols per nm²", "series": ["Adsorption of single atoms on α-cristobalite SiO₂(101) with 4.9 single silanols per nm², changing the element", "Adsorption of Cl on hydroxylated crystalline oxides, changing the oxide", "Adsorption of Cl on hydroxylated SiO₂, changing its form and face", "Adsorption of Cl on the metals, nitrides and oxides that meet in selective deposition, changing the surface", "Adsorption of Cl on α-cristobalite SiO₂(101), changing how the surface is ended"], "definition": "The energy of the slab with one adsorbate, less those of the relaxed clean slab and the free adsorbate, so that a negative one means binding. It has no zero-point, thermal or spin–orbit term.", "method": "Plane-wave PAW DFT, with a dipole correction and Gaussian smearing of 0.01 eV, extrapolated to none. r²SCAN+rVV10 relaxed the slabs at a cutoff of 570 eV with the Γ point. rev-vdW-DF2, RPBE-D3, HSE06-D3 and ωB97M-V are self-consistent single points on those structures, at 510 eV (570 for ωB97M-V). D3 is the dftd3 library's, with zero damping for RPBE and Becke–Johnson damping for HSE06. The free adsorbate is in a box, at Γ. The DFT code's cutoffs are the middle of a smooth edge, and its single points have its search for lower electronic states. Its runs with the adsorbate are spin-polarised, with the total moment held.", "slab": "The slab was cut from the bulk crystal, with two sheets of tetrahedra. Its lowest layers are held at the bulk's places, and their cut bonds are capped with H. Its top was annealed with the learned potential PET-MAD-S 1.6, and r²SCAN+rVV10 then chose among several forms. Its cell has 64 O, 32 Si and 16 H, and one adsorbate on one side, which is 0.61 per nm².", "search": "The learned potential PET-MAD with D3 and another learned potential proposed poses from 128 starts and 32 further moves. DFT took a few steps in 11 trials, and went on to relax 5. The search didn't look for reactions with the surface or for sites beneath it, which may lie lower. Starts were put in contact, so a barrier may lie between the gas and a structure here.", "known_errors": "Against 14 measured energies of small molecules on hydroxylated silica, r²SCAN+rVV10 failed our check. It missed them by 0.51 eV on average (95% of their mean), mostly binding too strongly, and changes between like cases by 0.30 eV (326%). The other methods' errors in the energies were 83% in rev-vdW-DF2, 78% in RPBE-D3, 101% in HSE06-D3 and 93% in ωB97M-V. All but one of those cases set a powder against the best site of a small patch of glass, which has deep hollows and strained Si. They leave out additions across a Si–O bond, by a rule made after the first results. On quartz, the one crystal, r²SCAN+rVV10's error was 5%. None of those adsorbates had Cl. In 76 adsorptions of molecules on silicon and, less often, its oxide and nitride, mostly weak ones, the mean differences from our values corrected to CCSD(T) were 8% (0.05 eV) for r²SCAN+rVV10, 10% for rev-vdW-DF2, 12% for ωB97M-V, 15% for RPBE-D3 and 17% for HSE06-D3. In 70 random cases, two searches that were at least as thorough as this one differed by over 0.05 eV in five (by up to 1.2 eV, or about 50%), and in a sixth only one of them found a minimum with the molecule whole. So a lower structure is missed in a few per cent or more. In 25 cases, 1.3 to 2 times the area moved the energy by 0.02 eV on average (1%), and 0.19 at most. In 27 cases on nine crystalline faces, a slab half as thick again moved it by 0.01 eV on average (1%) and 0.08 at most, but on rutile TiO₂(110) the thickness moved it by up to 0.3 eV (12%).", "adsorption_energy_eV": {"r²SCAN+rVV10": -0.48, "rev-vdW-DF2": -0.54, "RPBE-D3": -0.42, "HSE06-D3": -0.39, "ωB97M-V": -0.21}, "agreement": "The 5 functionals agree on the sign. They span 0.33 eV, or 69% of r²SCAN+rVV10's value.", "the_same_from_half_of_Cl2_eV": {"r²SCAN+rVV10": 0.83, "rev-vdW-DF2": 0.88, "RPBE-D3": 0.88, "HSE06-D3": 0.93, "ωB97M-V": 1.04}, "in_r²SCAN+rVV10": {"geometry": {"about": "A bond here is a distance within 0.4 Å of the sum of two covalent radii, or 0.3 Å with H, and a partial one within about 0.7 Å.", "binding": "It is near enough to the surface's O for a long or partial bond. It accepts 2 hydrogen bonds.", "bonds_to_the_surface": {"adsorbate Cl to surface O (which had bonds to 1 H and 1 Si)": {"ang": [2.43]}}, "hydrogen_bonds_ang": [{"surface O–H···Cl": 2.24}, {"surface O–H···Cl": 2.6}], "height_of_its_lowest_Cl_over_the_outermost_O_ang": 1.49, "largest_move_in_the_slab_but_for_H_ang": {"O": 0.44}, "shortest_distance_to_its_periodic_images_ang": 12.86}, "parts_of_the_energy_eV": {"straining_the_slab": 0.21, "joining_the_two_in_those_shapes": -0.69}, "rVV10's_term_within_the_whole_eV": -0.08, "bader_charges_e": {"net_on_the_adsorbate's_atoms": -0.16, "at_its_closest_bonds_before_and_after": {"surface O (which had bonds to 1 H and 1 Si)": [-1.45, -1.3]}}, "shift_of_the_vacuum_level_on_adsorption_eV": 0.1, "moments_muB": {"free_adsorbate": 1.0, "clean_slab": 0.0, "slab_with_the_adsorbate": 1.0, "of_which_on_the_adsorbate_by_hirshfeld": 0.75}, "vibrations": {"about": "Harmonic and unscaled. The slab is fixed. Modes against the surface are rough, and those under 100 cm⁻¹ aren't listed.", "adsorbed_per_cm": [149, 101], "change_of_zero_point_energy_on_adsorption_eV": 0.02}, "other_relaxed_structures": [{"binding": "No atom of it is within bonding distance of the surface, and it has no ordinary hydrogen bond.", "energy_from_the_same_zero_eV": -0.37}], "structure": {"about": "In Å, from the slab's nearest atom, with z along the outward normal.", "cell_ang": [[12.857, 0.0, 0.0], [-2.052, 12.692, 0.0], [0.0, 0.0, 25.0]], "adsorbate": ["Cl 1.51 1.01 1.30"], "nearest_atoms_of_the_slab": ["H 0.00 0.00 0.00", "O 3.18 0.05 -0.18", "H -0.09 2.76 0.25", "H 2.94 -0.89 -0.16", "O -0.76 -0.29 -0.52", "O 1.92 1.59 -1.96", "Si 3.28 0.79 -1.66", "O -0.77 3.32 -0.15", "O 4.52 1.80 -1.57", "Si -0.67 -0.89 -2.01"]}}, "orbital_levels_from_the_vacuum_eV": {"about": "A thin slab's edges differ from a thick crystal's, and may be those of either face. An empty level within 1.2 eV of the vacuum is left out.", "r²SCAN+rVV10": {"clean_slab_over_the_whole_zone": {"highest_filled": -8.31, "lowest_empty": -1.59}, "free_adsorbate": {"highest_filled": -8.41, "lowest_empty": -7.13}, "with_the_adsorbate_on_the_mesh": {"highest_filled": -8.29, "lowest_empty": -6.51, "shares_of_those_on_the_adsorbate": [0.26, 0.73]}}, "HSE06": {"clean_slab_over_the_whole_zone": {"highest_filled": -9.17, "lowest_empty": -1.4}, "free_adsorbate": {"highest_filled": -9.18, "lowest_empty": -6.64}, "with_the_adsorbate_on_the_mesh": {"highest_filled": -9.13, "lowest_empty": -6.07, "shares_of_those_on_the_adsorbate": [0.59, 0.75]}}}, "runs_below": "They are those on the slab with its adsorbate, and any that ran out of memory. The references' had like inputs, and are left out with their warnings. The first steps were stopped after six on purpose, which the DFT code can call a failure.", "run_times": ["relaxations with a learned potential, and not DFT, 2 runs (113 atoms): 2 to 7 s each on one shared H100.", "anneals by molecular dynamics, and relaxations with a learned potential, and not DFT (113 atoms): 38 s on one shared H100.", "search for poses with the learned potential PET-MAD-S 1.6.0 and D3 (113 atoms): 759 s on 16 vCPUs (AMD EPYC).", "r²SCAN+rVV10 first steps from several poses in the DFT code, 3 runs (113 atoms): 201 to 560 s each on 8 vCPUs (AMD EPYC).", "r²SCAN+rVV10 relaxation, 5 runs (113 atoms): 31 to 222 s each on 8 vCPUs (AMD EPYC).", "r²SCAN+rVV10 forces at displaced structures, for vibrations, in the DFT code (113 atoms): 292 s on 8 vCPUs (AMD EPYC).", "r²SCAN+rVV10 single point, 2 runs (113 atoms): 161 to 260 s each on 8 vCPUs (AMD EPYC, Intel Xeon).", "rev-vdW-DF2 and RPBE single points (113 atoms): 91 s on 8 vCPUs (AMD EPYC).", "HSE06 single point (113 atoms): 20 s on one H200.", "ωB97M-V single point (113 atoms): 53 s on one H100."]}